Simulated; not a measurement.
{"formula": "Ca2AgOsO6", "space_group": "R3", "property": "relaxed structure and formation energy", "method": {"name": "r²SCAN", "program": "dft", "known_error": "On oxides and halides in our tests, it missed measured formation enthalpies by 0.07 eV per atom and volumes by 1% on average. Its competing phases and elements may have used any of our builds. Put on one zero, their energies agreed within 0.13 meV per atom in nine of ten, but about one magnetic run in fifty ended in another state."}, "notes": ["The values with spin–orbit coupling rest on a further run, with no atom moved and the spins started along c. All the others leave it out.", "The hull is built from a list of measured and predicted phases of these elements, in the same method. Most of those were relaxed by a learned potential and then loosely by DFT, which in a few left the potential's cell as it was.", "In our tests the cohesive energies of 22 transition metals missed by 0.4 eV per atom on average, and a compound carries its elements' errors in proportion.", "A label such as Ca1 counts that element's sites, in the structure's order.", "The formation energy is relative to fcc Ag, fcc Ca, hcp Os and O₂ molecules.", "Our list of phases has no other structure of this formula, so none was compared.", "Without a U, r²SCAN can turn an insulating oxide or halide with moments into a metal.", "The magnetic orders were compared without spin–orbit coupling, which is strong on Os, and can change which is lowest.", "r²SCAN can give a metal moments that are too large, or that the real one lacks, and can choose the wrong order."], "caution": "Some of these results are doubtful; see the notes after them.", "values": {"formation_energy_eV_per_atom": -1.853, "energy_above_hull_meV_per_atom": 14, "cohesive_energy_eV_per_atom": 5.07, "band_gap_eV": 0.0, "states_at_fermi_level_per_eV_per_atom": 0.4, "unenhanced_sommerfeld_coefficient_mJ_per_K2_per_mol_of_atoms": 0.94, "density_g_per_cm3": 5.88, "volume_Å3_per_atom": 13.4, "magnetic_order": "ferromagnetic", "kind_of_order_is_decided_in_this_method": true, "net_moment_μB_per_formula_unit": 1.0, "formation_energy_with_spin_orbit_eV_per_atom": -1.858, "band_gap_with_spin_orbit_eV": 0.0, "states_at_fermi_level_with_spin_orbit_per_eV_per_atom": 0.36, "dimensions_of_bonding": 3, "is_polar": true, "nearest_neighbours_Å": {"Os–O": 1.86, "Ag–O": 2.23, "Ca–O": 2.26}, "neighbours": {"Ag": "6 O (3 at 2.23 and 3 at 2.66 Å) [AgO₆ octahedron, uneven bonds, angles 77 to 108°]", "Ca1": "6 O (3 at 2.26 and 3 at 2.41 Å)", "Ca2": "6 O (3 at 2.34 and 3 at 2.37 Å)", "Os": "6 O (3 at 1.86 and 3 at 1.93 Å) [OsO₆ octahedron, angles 84 to 96°]", "O1": "1 Os at 1.86 Å, 2 Ca at 2.34 and 2.41 Å and 1 Ag at 2.66 Å", "O2": "1 Os at 1.93 Å, 1 Ag at 2.23 Å and 2 Ca at 2.26 and 2.37 Å"}, "shortest_distances_of_other_pairs_Å": {"Ca–Os": 3.06, "Ag–Ca": 3.31, "Ag–Os": 3.84, "Ca–Ca": 3.98}, "lowest_mixture_of_other_formulas": [{"formula": "Ca3OsO6", "space_group": "P2_1/c", "share_of_atoms": 0.643, "formation_energy_eV_per_atom": -2.506, "structure_is_by_analogy": true}, {"formula": "OsO4", "space_group": "C2/c", "share_of_atoms": 0.179, "formation_energy_eV_per_atom": -1.023, "structure_is_from": "the Materials Project"}, {"formula": "Ag2O", "space_group": "Pn-3m", "share_of_atoms": 0.129, "formation_energy_eV_per_atom": -0.148, "structure_is_from": "the Materials Project"}, {"formula": "CaAg2O4", "space_group": "I4_1/a", "share_of_atoms": 0.05, "formation_energy_eV_per_atom": -1.112, "structure_is_from": "the Materials Project"}], "energy_above_that_mixture_meV_per_atom": 14}, "structure": {"cell": {"a": 5.663, "c": 14.472}, "sites": [["Ag", "3a", 0, 0, 0], ["Ca", "3a", 0, 0, 0.2287], ["Ca", "3a", 0, 0, 0.7385], ["Os", "3a", 0, 0, 0.527], ["O", "9b", 0.0713, 0.3676, 0.1275], ["O", "9b", 0.0655, 0.6581, 0.2781]], "relaxed_in": "r²SCAN", "before_relaxation": {"source": "a calculated one from the Alexandria database", "space_group": "R3", "cell": {"a": 5.73, "c": 15.3}, "sites": [["Ag", "3a", 0, 0, 0], ["Ca", "3a", 0, 0, 0.2408], ["Ca", "3a", 0, 0, 0.7535], ["Os", "3a", 0, 0, 0.5516], ["O", "9b", 0.0586, 0.38, 0.1554], ["O", "9b", 0.0727, 0.6743, 0.2999]]}}, "notes_on_the_results": {"notes": ["DFT reaches this structure both by itself and after a learned potential has taken the relaxation's first steps. No distortion of lower symmetry was looked for, except any that an order of spins or orbitals brings, so the crystal may be unstable against one.", "The states at the Fermi level are averaged over about 0.1 eV. Its bands overlap so little that this average may be what gives it most of them, so they and the Sommerfeld coefficient are only rough.", "The crystal's relaxation moved far from the starting structure.", "Through its 6 O, Ag shares a face with 1 Ca, edges with 3 Ca, and corners with 3 Ca and 6 Os. Through its 6 O, Ca1 shares a face with 1 Ag, edges with 3 Os, and corners with 3 Ag and 6 Ca (Ca–O–Ca 114 to 127°). Through its 6 O, Ca2 shares a face with 1 Os, edges with 3 Ag, and corners with 6 Ca (Ca–O–Ca 114 to 127°) and 3 Os. Through its 6 O, Os shares a face with 1 Ca, edges with 3 Ca, and corners with 6 Ag and 3 Ca.", "The Os ions lie on a symmetry axis and, by a rough count from the net moment, may have their d level partly filled. Uniform strains that split it led to no clearly lower state, but no run started from a Jahn–Teller distortion that alternates from ion to ion. So r²SCAN could have missed a gap that needs such a distortion, or an order of the orbitals or charges.", "Any gap is under 0.05 eV, as the valence and conduction bands touch or nearly do."]}, "run_times": {"relaxation_and_ground_state": ["The learned potential PET-MAD, first guess at the structure, which DFT may not use (10 atoms): 17 s on 4 vCPUs (AMD EPYC).", "r²SCAN single point, 7 runs (10 atoms): from 8 s (6×6×6 k-mesh, light settings) to 27 s (6×6×6 k-mesh, spin-polarised, light settings) on 4 vCPUs (Intel Xeon), summing to 2.0 min.", "r²SCAN single point, 14 runs (spin-polarised): from 5 s (10 atoms, 5×5×5 k-mesh, light settings) to 57 s (20 atoms, 392 k-points) on 16 vCPUs, summing to 4.7 min.", "r²SCAN relaxation, 3 runs (spin-polarised): from 10 s (10 atoms, 100 k-points, 8 steps) to 2.0 min (20 atoms, 150 k-points, 10 steps) on 16 vCPUs, summing to 2.4 min.", "r²SCAN single point with band energies, 2 runs (10 atoms, 784 k-points, spin-polarised): 23 s (bands at 296 k-points) and 29 s (bands at 11 k-points) on 16 vCPUs.", "r²SCAN single point with density of states (10 atoms, 5×5×5 k-mesh, 10×10×10 k-mesh for the density of states, spin-polarised): 12 s on 16 vCPUs (AMD EPYC).", "r²SCAN+SOC single point with density of states (10 atoms, 5×5×5 k-mesh, 10×10×10 k-mesh for the density of states): 69 s on 16 vCPUs (Intel Xeon).", "Together these used 2.6 vCPU-hours."]}}